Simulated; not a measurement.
{"formula": "KBaB5O9", "space_group": "P2_1/c", "property": "relaxed structure and formation energy", "method": {"name": "r²SCAN", "program": "dft", "known_error": "On oxides and halides in our tests, it missed measured formation enthalpies by 0.07 eV per atom and volumes by 1% on average. Its competing phases and elements may have used any of our builds. Put on one zero, their energies agreed within 0.13 meV per atom in nine of ten, but about one magnetic run in fifty ended in another state."}, "notes": ["A learned potential took the relaxation's first steps, and DFT finished it. No distortion of lower symmetry was looked for, except any that an order of spins or orbitals brings, so the crystal may be unstable against one.", "The hull is built from a list of measured and predicted phases of these elements, in the same method. Most of those were relaxed by a learned potential and then loosely by DFT, which in a few left the potential's cell as it was.", "A label such as B1 counts that element's sites, in the structure's order.", "The formation energy is relative to bcc K, bcc Ba, α-rhombohedral B and O₂ molecules.", "Our list of phases has no other structure of this formula, so none was compared.", "The gap in r²SCAN is typically 20 to 30% too narrow, by our tests."], "values": {"formation_energy_eV_per_atom": -2.737, "energy_above_hull_meV_per_atom": 0, "cohesive_energy_eV_per_atom": 6.45, "band_gap_eV": 5.53, "gap_is_direct": false, "least_direct_gap_eV": 5.55, "density_g_per_cm3": 3.09, "volume_Å3_per_atom": 12.57, "magnetic_order": "none", "dimensions_of_bonding": 3, "is_polar": false, "nearest_neighbours_Å": {"B–O": 1.33, "K–O": 2.66, "Ba–O": 2.67}, "neighbours": {"K": "8 O at 2.66 to 2.94 Å [1 more O at 3.33 Å]", "Ba": "8 O at 2.67 to 3.09 Å", "B1 and B3": "4 O at 1.44 to 1.53 Å", "B2, B4 and B5": "3 O at 1.33 to 1.41 Å", "O1 and O2": "2 B at 1.37 to 1.51 Å (119 to 140° apart), 1 Ba at 2.79 to 3.09 Å and 1 K at 2.84 to 2.94 Å", "O3": "2 B at 1.35 and 1.48 Å (136° apart) and 2 K at 2.87 and 2.89 Å", "O4": "2 B at 1.44 and 1.46 Å (120° apart), 1 Ba at 2.70 Å and 1 K at 2.93 Å", "O5": "2 B at 1.37 and 1.48 Å (122° apart) and 1 Ba at 2.73 Å", "O6 and O7": "2 B at 1.38 to 1.45 Å (122 to 126° apart) and 1 K at 2.66 to 2.68 Å", "O8": "1 B at 1.33 Å, 2 Ba at 2.67 and 2.72 Å and 1 K at 2.90 Å", "O9": "2 B at 1.37 and 1.53 Å (123° apart) and 2 Ba at 2.72 and 2.82 Å"}, "shortest_distances_of_other_pairs_Å": {"K–B": 3.11, "Ba–B": 3.25, "K–K": 3.68}, "lowest_mixture_of_other_formulas": [{"formula": "K2B4O7", "space_group": "P-1", "share_of_atoms": 0.406, "formation_energy_eV_per_atom": -2.569, "structure_is_from": "the Materials Project"}, {"formula": "BaB4O7", "space_group": "Pnma", "share_of_atoms": 0.375, "formation_energy_eV_per_atom": -2.807, "structure_is_from": "the Materials Project"}, {"formula": "BaB2O4", "space_group": "P2_1/c", "share_of_atoms": 0.219, "formation_energy_eV_per_atom": -2.903, "structure_is_from": "our own calculations"}], "energy_above_that_mixture_meV_per_atom": -5}, "measured": ["Measured: volume 12.29 Å³/atom (296 K, diffraction)."], "structure": {"cell": {"a": 6.73, "b": 8.36, "c": 14.311, "beta": 92.75}, "sites": [["K", "4e", 0.0136, 0.1425, 0.4024], ["Ba", "4e", 0.4272, 0.5322, 0.7267], ["B", "4e", 0.0388, 0.2085, 0.6796], ["B", "4e", 0.104, 0.5191, 0.3085], ["B", "4e", 0.2956, 0.7276, 0.3977], ["B", "4e", 0.3417, 0.1919, 0.571], ["B", "4e", 0.433, 0.691, 0.0578], ["O", "4e", 0.0576, 0.1178, 0.2064], ["O", "4e", 0.1266, 0.1218, 0.7618], ["O", "4e", 0.1516, 0.1733, 0.5959], ["O", "4e", 0.1666, 0.6665, 0.8413], ["O", "4e", 0.2547, 0.5594, 0.3718], ["O", "4e", 0.2847, 0.7499, 0.4975], ["O", "4e", 0.3801, 0.1586, 0.4792], ["O", "4e", 0.4065, 0.6711, 0.1487], ["O", "4e", 0.4924, 0.2432, 0.6315]], "relaxed_in": "r²SCAN", "before_relaxation": {"source": "a calculated one from the Materials Project", "space_group": "P2_1/c", "cell": {"a": 6.794, "b": 8.503, "c": 14.504, "beta": 92.99}, "sites": [["K", "4e", 0.0096, 0.1463, 0.4041], ["Ba", "4e", 0.4265, 0.532, 0.7274], ["B", "4e", 0.0357, 0.2075, 0.6812], ["B", "4e", 0.102, 0.52, 0.3088], ["B", "4e", 0.2984, 0.7261, 0.3967], ["B", "4e", 0.3394, 0.1919, 0.5737], ["B", "4e", 0.4399, 0.6936, 0.0557], ["O", "4e", 0.0573, 0.1199, 0.2067], ["O", "4e", 0.1184, 0.1221, 0.7645], ["O", "4e", 0.1515, 0.1695, 0.5996], ["O", "4e", 0.1693, 0.6678, 0.8414], ["O", "4e", 0.2559, 0.5598, 0.3702], ["O", "4e", 0.2905, 0.7471, 0.4962], ["O", "4e", 0.3753, 0.1596, 0.4823], ["O", "4e", 0.416, 0.6743, 0.1462], ["O", "4e", 0.4906, 0.2453, 0.6331]]}}, "notes_on_the_results": {"notes": ["Through its 8 O, Ba shares edges with 2 Ba and 3 B, and corners with 8 B. Through its 3 to 4 O, each B shares edges with 0 to 2 Ba, and corners with 0 to 3 Ba and 2 to 4 B (B–O–B 119 to 140°). That count leaves out K.", "The BaB₂O₄ in the mixture lies 8 meV per atom below a measured form, which is in space group R3c (COD 2015570).", "The relaxed crystal is itself among the listed phases, one from the Materials Project, and the Materials Project or the COD lists a sample in its space group.", "No moments survive from a start with parallel spins.", "The band gap is indirect, from the zone-boundary point k = (0.5, 0, 0) to Γ. The least direct gap lies at Γ. Here k is in the reciprocal axes of the conventional cell."]}, "run_times": {"relaxation_and_ground_state": ["The learned potential PET-MAD, first guess at the structure, which DFT may not use (64 atoms): 38 s on 4 vCPUs (AMD EPYC).", "r²SCAN single point, 2 runs (64 atoms): 22 s (48 k-points) and 23 s (18 k-points, spin-polarised) on 16 vCPUs (AMD EPYC).", "r²SCAN relaxation (64 atoms, 18 k-points, 8 steps): 25 s on 16 vCPUs (AMD EPYC).", "r²SCAN single point with band energies, 2 runs (64 atoms, 12 k-points): 27 s (bands at 30 k-points) and 39 s (bands at 62 k-points) on 16 vCPUs (AMD EPYC).", "Together these used 39 vCPU-minutes."]}}